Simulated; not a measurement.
{"series": "P in place of In at the dislocations of InP", "what_changes": "the dislocation", "about": "These values are gathered from the members' own records, and the series may have further members that aren't given here. A pair of members is compared in the methods that have both. The methods disagree on it if two put it in opposite orders, each by more than any stated margin, and it's otherwise too close to tell if one is within that margin. Signs are counted likewise. A percentage is null where the mean size is within the margin. Agreement between methods doesn't show that they're right.", "quantities": [{"quantity": "the binding energy at the best place found, with the Fermi level at mid-gap unless a note says otherwise, in eV (positive for attraction)", "methods_and_checks": ["Plane-wave PAW DFT, on periodic arrays of dislocations 1 to 4 nm apart. r²SCAN relaxed the structures, and the other methods are single points. This kind of calculation missed its small check against measurements. In Si, r²SCAN binds neutral O 44% and neutral B 90% more strongly than measured, and neutral Au 53% more weakly, though measurements average over sites. A weaker check of sites, mostly against images of nitride alloys, passed with 9 of 10: in eight cases in GaN, AlN and diamond (four from one experiment) r²SCAN puts the solute on the observed side of the core, as its size alone would, and in GaN it picks the dislocation that gathers more Al, but not the one that gathers more Mg. Binding energies in other hosts, and the charge levels, are unchecked."], "members": [{"member": "30° Shockley partial (In core)", "note": "Its charge is +2 at the core and +2 in the perfect crystal. Its Fermi level is 65% of the way up the gap. Its record lists doubts.", "r²SCAN": 1.9, "HSE06": 1.94, "dielectric-dependent r²SCAN hybrid": 1.97}, {"member": "30° Shockley partial (P core)", "note": "Its charge is 0 at the core and +2 in the perfect crystal.", "r²SCAN": 0.66, "HSE06": 0.53, "dielectric-dependent r²SCAN hybrid": 0.66}, {"member": "90° Shockley partial (In core; double period)", "note": "Its charge is +2 at the core and +2 in the perfect crystal. Its Fermi level is 64% of the way up the gap. Its record lists doubts.", "r²SCAN": 1.94, "HSE06": 2.02, "dielectric-dependent r²SCAN hybrid": 2.03}, {"member": "90° Shockley partial (P core; double period)", "note": "Its charge is 0 at the core and +2 in the perfect crystal.", "HSE06": 0.82}, {"member": "perfect 60° dislocation (In core)", "note": "Its charge is 0 at the core and +2 in the perfect crystal.", "r²SCAN": 2.35, "HSE06": 2.22, "dielectric-dependent r²SCAN hybrid": 2.4}, {"member": "perfect 60° dislocation (P core)", "note": "Its charge is +2 at the core and +2 in the perfect crystal. Its Fermi level is 63% of the way up the gap. Its record lists doubts.", "r²SCAN": 1.85, "HSE06": 1.98, "dielectric-dependent r²SCAN hybrid": 1.94}, {"member": "Lomer edge dislocation (In core)", "note": "Its charge is +2 at the core and +2 in the perfect crystal. Its record lists doubts.", "r²SCAN": 2.46, "HSE06": 2.57, "dielectric-dependent r²SCAN hybrid": 2.56}, {"member": "Lomer edge dislocation (P core)", "note": "Its charge is +2 at the core and +2 in the perfect crystal. Its record lists doubts."}, {"member": "perfect screw dislocation (glide set)", "note": "Its charge is +2 at the core and +2 in the perfect crystal.", "r²SCAN": 1.4, "HSE06": 1.49, "dielectric-dependent r²SCAN hybrid": 1.49}]}]}